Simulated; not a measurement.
{"formula": "Co3PdPt4", "space_group": "Cmmm", "property": "Bader charges", "method": {"name": "r²SCAN, with Bader's analysis of the density", "program": "our DFT code", "known_error": "In our tests on over 100 crystals, our DFT code's and VASP's mean charges of an element differed by 0.01 e in the median, and by about 0.3 e at most, in perchlorates, where our DFT code's match a calculation with all the electrons."}, "notes": ["Sites are numbered by element in the order of the structure's list, and are given only where an element's atoms differ by 0.05 e or more.", "A Bader charge is not an oxidation state: in a salt it's usually smaller, and in an alloy it also counts how the atoms share the space.", "Our own script averages the atoms' charges, and gives any maximum of the density on a bond between two like atoms of a non-metal or metalloid to those atoms.", "Electrons between the atoms, as in an electride, count as an atom's unless the density has a maximum there.", "The values leave out spin–orbit coupling.", "The remaining notes are on the crystal's structure and ground state.", "r²SCAN puts the magnetic metals Cr, Fe and Co too low in energy beside many of their compounds, so one that has been made can seem unstable, most of all where that element is among its competing phases.", "r²SCAN can give a metal moments that are too large, or that the real one lacks, and can choose the wrong order."], "values": {"mean_charges_e": {"Co": 0.64, "Pd": -0.03, "Pt": -0.47}, "charges_of_unlike_sites_e": {"Co1": 0.59, "Co2": 0.67}, "mean_basin_volumes_Å3": {"Co": 10.1, "Pd": 14.1, "Pt": 16.8}}, "structure": {"cell": {"a": 7.576, "b": 7.731, "c": 3.806}, "sites": [["Co", "2a", 0, 0, 0], ["Co", "4j", 0, 0.2485, 0.5], ["Pd", "2b", 0.5, 0, 0], ["Pt", "4e", 0.25, 0.25, 0], ["Pt", "4h", 0.2379, 0, 0.5]], "relaxed_in": "r²SCAN", "starting_structure": "a calculated one from the Open Quantum Materials Database"}, "ground_state": {"method": "r²SCAN", "program": "our DFT code", "energy_above_hull_meV_per_atom": 19, "magnetic_order": "ferromagnetic"}, "run_times": {"this_property": ["Our DFT code, r²SCAN single point with Bader charges (8 atoms, 800 k-points, spin-polarised): 58 s on 16 vCPUs (AMD EPYC)."]}}